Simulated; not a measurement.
{"formula": "YCrO4", "space_group": "P2_1/c", "property": "refractive index and optical absorption", "method": {"name": "r²SCAN+U by independent particles, moved to HSE06's gap, without excitons, local fields, phonons or spin–orbit coupling", "program": "dft", "known_error": "We have no test on magnets, and in our tests on 54 other crystals with direct gaps over 1.2 eV, it missed the refractive index measured below the gap by 3% on average."}, "notes": ["HSE06 can hold up moments and open a false gap in a compound that is really a metal, as many with one d electron or a mixed valence are.", "The onsets share the error of HSE06's gap. In our tests on 44 magnetic insulators of 3d metals, HSE06 missed the measured gap, mostly an edge of absorption, by 0.7 eV on average, and was usually too wide.", "Coordinates of k are in the reciprocal axes of the conventional cell.", "The remaining notes are on the crystal's structure and ground state.", "r²SCAN+U can choose the wrong magnetic order, or give one to a crystal that really has none."], "caution": "Some of these results are doubtful; see the notes after them.", "structure": {"cell": {"a": 6.537, "b": 6.941, "c": 7.992, "beta": 125.89}, "sites": [["Y", "4e", 0.1909, 0.1484, 0.2778], ["Cr", "4e", 0.3117, 0.6616, 0.1992], ["O", "4e", 0.1153, 0.6489, 0.6], ["O", "4e", 0.1622, 0.0071, 0.748], ["O", "4e", 0.356, 0.6068, 0.0163], ["O", "4e", 0.3804, 0.2071, 0.1071]], "relaxed_in": "r²SCAN+U (U = 1 eV on Cr)", "starting_structure": "a guess, made by putting other elements into another crystal's structure, and relaxing or resizing it with learned potentials"}, "values": {"refractive_index_at_long_wavelengths": 2.15, "electronic_permittivity": 4.64, "refractive_index_at_589_nm": 2.3, "refractive_index_at_589_nm_by_polarisation": {"along b": 2.23, "perpendicular to the ab plane": 2.26, "along a": 2.4}, "birefringence_at_long_wavelengths": 0.144, "birefringence_at_589_nm": 0.161, "abbe_number": null, "onset_of_direct_absorption_at_1_per_μm_eV": 2.32, "onset_above_band_gap_eV": 0.08, "onset_of_direct_absorption_at_10_per_μm_eV": 2.57, "direct_absorption_at_589_nm_per_μm": 0, "efficiency_of_an_ideal_solar_cell_0.5_μm_thick_by_direct_absorption_percent": 12.3}, "ground_state": {"method": "r²SCAN+U", "program": "dft", "energy_above_hull_meV_per_atom": 59, "magnetic_order": "ferromagnetic"}, "notes_on_the_results": {"notes": ["Every transition is moved up by 1.72 eV, which makes the least direct gap 2.29 eV, as in HSE06. The band gap in HSE06 is 2.24 eV, and without phonons nothing is absorbed between the two.", "The transition across r²SCAN+U's least direct gap, at a point near k = (0.5, 0.4, 0), is forbidden or nearly so: its Kane energy 2|p|²/m is under 0.01 eV. No transition at that point up to 3.0 eV higher has a mean Kane energy of 1 eV.", "The polarisations' onsets lie close together: their spread, from where one reaches 1 per μm to where all do, is 0.08 eV.", "Up to 9 eV, the mean ε₂, smoothed by 0.1 eV, has peaks of 1.7 at 2.6 eV, 2.5 at 4.6 eV and 6.6 at 7.1 eV.", "The mean index rises by 0.1686 from 656 to 486 nm, for an Abbe number of 7.7, which doesn't count, since the crystal absorbs at or near those wavelengths.", "Sunlight (AM1.5G) offers 10.0 mA/cm² above the band gap of 2.24 eV, of which a film 500 nm thick on a mirror, with no reflection at its front, absorbs 6.9 by direct transitions. With only the radiative loss of a perfect absorber with that gap, a film's efficiency would be 12.3%. That is as uncertain as the absorption near the edge.", "The shift exceeds the gap that it corrects, so the strength of the absorption near the edge is uncertain. Where that absorption is strong, the index is uncertain too, even at long wavelengths. In a magnet one shift for all transitions is crude, and those within an ion's own shell, which colour many such crystals, are missing.", "The remaining notes are on the crystal's structure and ground state.", "The crystal lies 59 meV per atom above another structure of this formula, a measured one (COD 1008143) in space group I4_1/amd.", "In our tests on oxides of tetravalent or pentavalent Cr, so narrow a gap in r²SCAN with a U was typically a quarter of HSE06's. So it may be several times too narrow, though the only one that we could set against measurement was too wide."]}, "run_times": {"this_property": ["HSE06 single point with band energies (24 atoms, 24 k-points, bands at 7 k-points, spin-polarised): 90 s on 16 vCPUs (Intel Xeon).", "r²SCAN+U single point with independent-particle optics (24 atoms, 192 k-points, 207 bands, k·p interpolation between the k-points, spin-polarised): 3.2 min on 16 vCPUs (Intel Xeon).", "r²SCAN+U single point with independent-particle optics (24 atoms, 192 k-points, 1 k-point for the optics, 71 empty bands, spin-polarised): 2.4 min on 16 vCPUs (Intel Xeon).", "Together these used 1.9 vCPU-hours."]}}